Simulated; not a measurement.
{"formula": "Mn2PdCuN", "space_group": "P4/mmm", "property": "magnetocrystalline anisotropy and orbital moments", "method": {"name": "r²SCAN with spin–orbit coupling, in the projected form, by second variation, summed by tetrahedra, without the spins' canting", "program": "dft", "known_error": "On 20 ferromagnetic metals in our tests, given their measured structures and orders, it had the measured easy direction for 16 and the anisotropy constant within a factor of two for 10, but another order can reverse its sign. r²SCAN has no unique form for spins that can tilt. On 60 random magnets with small cells, in the DFT code but with smearing, older PAW data and coarser k-meshes, the spin–orbit part in its multicollinear form, which we trust less, differed from the projected form's by a median of 21%, and had the other sign for 6."}, "notes": ["The anisotropy is for 0 K, and includes the dipolar energy. We haven't tested the orbital moments against measurements.", "The remaining notes are on the crystal's structure and ground state.", "r²SCAN can give a metal moments that are too large, or that the real one lacks, and can choose the wrong order.", "r²SCAN's large moments on Mn made several metals' volumes over 5% too large in our tests."], "caution": "Some of these results are doubtful; see the notes after them.", "values": {"anisotropy_constant_MJ_per_m3": 0.099, "anisotropy_energy_meV_per_magnetic_atom": 0.019, "easy_axis": "c", "direction_is_clear_of_the_k_point_error": true, "orbital_moments_μB": {"spins along c": {"Mn": 0.004, "Cu": 0.005, "N": -0.002}, "spins along a": {"Mn": 0.009, "Cu": 0.0, "N": -0.002}}}, "structure": {"cell": {"a": 3.983, "c": 3.857}, "sites": [["Mn", "2e", 0, 0.5, 0.5], ["Pd", "1a", 0, 0, 0], ["Cu", "1c", 0.5, 0.5, 0], ["N", "1d", 0.5, 0.5, 0.5]], "relaxed_in": "r²SCAN", "starting_structure": "a calculated one from the Alexandria database"}, "ground_state": {"method": "r²SCAN", "program": "dft", "energy_above_hull_meV_per_atom": 76, "magnetic_order": "antiferromagnetic"}, "notes_on_the_results": {"notes": ["In the calculated order, spins are opposed in half of the Mn–Mn pairs at 2.82 Å and in none at 3.86 Å. The real crystal's pattern can be another.", "Spin–orbit coupling is added to the collinear state by second variation. In r²SCAN the spin moments within atomic spheres are Mn ±3.29; N ±0.10 and 0.00 μB.", "The easy axis is c. Spins at right angles to it, along a, cost 0.0189 meV per magnetic atom more, so K = 0.099 MJ/m³, to within about 0.013 from the k-points and how they are summed.", "In meV per magnetic atom, the energy along a less that along c is made of −0.0146 from spin–orbit coupling in second variation with smearing, −0.0050 from removing the smearing and +0.0386 from the dipolar fields between the atoms (without a sample's shape). Half the change in each element's spin–orbit energy is Mn +0.0051, Pd +0.0263, Cu −0.0460, N +0.0018. That splits what two elements cause together equally between them, and would add up to the first part if second order were exact.", "Orbital moments are means over a site's atoms, projected on orthogonalised (Löwdin) atomic orbitals, in second variation, and positive where parallel to the atom's spin.", "The elements' parts nearly cancel, so second variation may be far off a self-consistent result.", "The dipolar part is summed over the spin density of the run without spin–orbit coupling. It leaves out each atom's field on itself, taking an atom to be all the points that lie nearest to it. With touching spheres as the atoms, it would be +0.0477 meV per magnetic atom, in place of +0.0386.", "In its projected form, r²SCAN sees the spin density only along the direction that is being tested, so a tilt of the spins away from that direction has no exchange field. Symmetry lets the spins cant when they lie along some of these directions. The projected form leaves out the energy of that canting, which can exceed the whole anisotropy, and reverse its sign.", "The finest k-mesh has 2,000 points. The directions' energies are summed on it by tetrahedra, which have no smearing but converge more slowly with the k-mesh. The density, the spin and orbital moments and the elements' shares have a Gaussian smearing of 0.1 eV. The PAW data and the cutoff, of 561 eV, are the defaults of the DFT code."]}, "run_times": {"this_property": ["r²SCAN single point (20 atoms, 250 k-points, spin-polarised): 29 s on 8 vCPUs (Intel Xeon).", "NumPy and SciPy, dipolar sum over the spin density: 7 s on 8 vCPUs (Intel Xeon).", "r²SCAN single point with force-theorem magnetic anisotropy, continued from the converged state (20 atoms, 250 k-points, 2,000-point k-mesh for the non-self-consistent bands, spin-polarised): 6.6 min on 8 vCPUs (Intel Xeon).", "Together these used 58 vCPU-minutes."]}}